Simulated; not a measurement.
{"formula": "InP", "space_group": "F-43m", "property": "the optical frequencies, with the atoms that move in each", "method": {"name": "lattice dynamics at Γ, starting from the crystal as relaxed in BEEF-vdW", "program": "VASP 6.6.1", "run_in": "BEEF-vdW", "as_run": ["VASP calculated the vibrations at Γ from displacements in BEEF-vdW, for the relaxed crystal."], "in_general": "The harmonic frequencies at the zone centre of the primitive cell are calculated in the ground state's own method and magnetic order, for a metal or an insulator. They leave out the longitudinal shift, anharmonicity and the rest of the zone, so they can't show that a crystal is stable. Against 15 or more crystals' measurements, r²SCAN's and HSE06's highest frequency was typically 2 or 3% off, more if soft. Our DFT code gives the force constants, or VASP the forces on displaced atoms, from which our own scripts take them. The scripts impose the crystal's symmetry and the acoustic sum rule, and find the modes."}, "notes": ["VASP calculated the vibrations at Γ from displacements in BEEF-vdW, for the relaxed crystal."], "values": {"lowest_optical_vibration_at_Γ_in_cm⁻¹": 283, "highest_vibration_at_Γ_without_the_longitudinal_shift_in_cm⁻¹": 283}, "structure": {"cell": {"a": 5.981}, "sites": [["In", "4a", 0, 0, 0], ["P", "4c", 0.25, 0.25, 0.25]], "relaxed_in": "BEEF-vdW", "starting_structure": "a measured one from the Crystallography Open Database"}, "notes_on_the_results": {"notes": ["Optical vibrations at Γ in cm⁻¹: 283 (×3). Its kinetic energy is 79% P and 21% In. In a polar crystal these are the transverse frequencies.", "Each element's frequency in cm⁻¹, if one of its atoms moved in every primitive cell, all in step, with the other atoms held, as a root mean square over sites and directions: In 130 and P 251. The root mean square of all the frequencies at Γ, with the three acoustic ones as zero, is 200 cm⁻¹."]}, "run_times": {"this_calculation": ["VASP, BEEF-vdW forces in one displaced cell for Γ phonons, 2 runs (2 atoms, 9×9×9 k-mesh): 41 to 42 s each on 16 vCPUs (AMD EPYC)."]}}